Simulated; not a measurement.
{"formula": "CaAu2O4", "space_group": "I4_1/a", "property": "point defect", "of": {"defect": "Li on Ca's site"}, "method": {"name": "HSE06 supercell at one k-point, with the atoms held where r²SCAN left them after a search in PBEsol, and corrected for its size", "program": "VASP 6.6.1, with our DFT code for the band gap and the permittivities, and pydefect 0.10.1 for the correction", "known_error": "Only two deep acceptors' levels were checked, which were 0.06 and 0.13 eV deeper than measured; it binds localised holes less deeply than our study in r²SCAN, by up to 2 eV in the widest gaps."}, "notes": ["Charges from +1 to −1 were calculated, in a supercell of 70 atoms whose images lie 10.1 Å apart. There, at one mean-value k-point, away from Γ, VASP relaxed eight defect structures with PBEsol, and then, with r²SCAN, the best at each charge that the defect held. A relaxation stops, often at its first step in the second functional, once it is predicted to gain under 4 meV more in the first or 8 meV in the second, and that gain is counted. One that runs out of steps may have up to 50 meV left. The size correction (after Kumagai and Oba) uses a static permittivity of 9.5 to 11.8 by axis.", "Only the nearest neighbours are listed, so longer bonds may be left out.", "The remaining notes are on the crystal's structure and ground state.", "The measured crystal that matches it was made under high pressure, and may be only metastable at normal pressure.", "In our tests on compounds of Rh, Ir, Pd, Pt or Au with oxygen or a halogen, the gap in r²SCAN was typically 30 to 50% narrower than HSE06's, which may itself be too wide.", "With spin–orbit coupling a gap in r²SCAN is usually too narrow, so it needn't be nearer the real one than the gap without."], "caution": "Some of these results are doubtful; see the notes after them.", "structure": {"origin_choice": 2, "cell": {"a": 6.012, "c": 10.07}, "sites": [["Ca", "4a", 0, 0.25, 0.125], ["Au", "8d", 0, 0, 0.5], ["O", "16f", 0.1564, 0.0445, 0.3256]], "relaxed_in": "r²SCAN", "starting_structure": "a measured one from the Crystallography Open Database"}, "values": {"host_band_gap_eV": 3.35, "stable_charges": [0, -1], "further_charges_may_be_stable": true, "transition_levels": [{"charges": "0/-1", "above_valence_band_eV": 0.71, "below_conduction_band_eV": 2.64}]}, "ground_state": {"method": "r²SCAN", "program": "our DFT code", "energy_above_hull_meV_per_atom": 0, "magnetic_order": "none"}, "notes_on_the_results": {"notes": ["VASP then ran HSE06 on three of the defect's structures and on the perfect cell, with the atoms held. Those are the states that were stable in r²SCAN or might become so, and the hybrid hasn't tested any other charge. The valence-band top is the perfect cell's highest level, moved by r²SCAN's step from its k-point to the true top, and the gap of 3.4 eV is HSE06's by our DFT code. These values leave out spin–orbit coupling, which narrows the ground state's gap by 0.15 eV.", "As the Fermi level rises through the gap, the defect's charge goes from 0 to −1. (0/−1) lies 0.71 eV above the valence-band top and 2.64 eV below the conduction-band bottom. No positive state was found to be stable in the gap (but no starting structure put a second hole into the first one's distortion).", "Counting from the valence-band top, the study from r²SCAN's energies, in the same gap, has (0/−1) at 0.66 eV. That study's energy at a charge of 0 isn't plain r²SCAN's, whose self-interaction tends to spread a carrier. The trapped hole's energy is taken from its orbital, as calculated in the same structure without that carrier.", "At a charge of −1, it has 8 O at 2.44 to 2.59 Å, where Ca had 8 O at 2.46 to 2.55 Å. At a charge of 0, with one unpaired electron and 54% of the atoms' spin on one O, it has 5 O at 2.12 to 2.62 Å, where Ca had 8 O at 2.46 to 2.55 Å (of which 3 O are now 2.74 to 3.26 Å away), and lies 0.5 Å off the site.", "With self-interaction taken out, the study in r²SCAN traps a hole 0.66 eV from the valence-band top, at a charge of 0. Methods can differ by half an eV or more on such a carrier, even on one structure.", "HSE06 often makes so wide a gap too narrow, by a few tenths of an eV or, in the widest, by over 2 eV, so levels may lie further from one edge or both than is given, and one just inside the true gap may be missed."]}, "run_times": {"this_property": ["Our DFT code, r²SCAN single point (14 atoms, 4×4×4 k-mesh): 8 s on 4 vCPUs (AMD EPYC).", "Our DFT code, HSE06 single point with band energies (14 atoms, 4×4×4 k-mesh, bands at 1 k-point): 33 s on 16 vCPUs (AMD EPYC).", "Our DFT code, r²SCAN single point with band energies (14 atoms, 5×5×5 k-mesh, bands at 4 k-points): 9 s on 4 vCPUs (AMD EPYC).", "Our DFT code, r²SCAN DFPT Γ-point phonons, permittivity and Born charges with their ground state (14 atoms, 75 k-points, further k-points of its own for the field's response): 26 s on 16 vCPUs (AMD EPYC).", "pydefect, finite-size charge corrections, 13 runs: 2 to 3 s each on 4 vCPUs (Intel Xeon), summing to 27 s.", "Its runs, timed or not, include those on the perfect crystal, and the semilocal search for the defect's structures."]}}